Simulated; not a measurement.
{"formula": "AgZn3GaS5", "space_group": "P1", "property": "point defect", "of": {"defect": "Ga on Zn's site", "site": ["Zn", "1a", 0.497, 0.3434, 0.9973]}, "method": {"name": "HSE06 supercell at one k-point, with the atoms held where r²SCAN left them after a search in PBEsol, and corrected for its size", "program": "VASP 6.6.1, with our DFT code for the band gap and the permittivities, and pydefect 0.10.1 for the correction", "known_error": "This sort of defect wasn't checked systematically, but donors' levels deeper than 0.1 eV were 0.3 eV from measured ones on average, and anion vacancies' 0.5 eV."}, "notes": ["Only the nearest neighbours are listed, so longer bonds may be left out.", "The remaining notes are on the crystal's structure and ground state.", "r²SCAN puts Cu's and Ag's filled d levels too high, so such a compound's gap is typically 0.6 to 1.1 eV too narrow, and can close."], "caution": "Some of these results are doubtful; see the notes after them.", "values": {"host_band_gap_eV": 2.85, "stable_charges": [1, 0], "further_charges_may_be_stable": true, "transition_levels": [{"charges": "+1/0", "above_valence_band_eV": 2.82, "below_conduction_band_eV": 0.04, "kind": "shallow donor"}]}, "structure": {"cell": {"a": 6.339, "b": 6.667, "c": 10.193, "alpha": 70.97, "beta": 90, "gamma": 89.96}, "sites": [["Ag", "1a", 0, 0, 0], ["Ag", "1a", 0.4981, 0.1329, 0.4015], ["Zn", "1a", 0.0056, 0.7866, 0.407], ["Zn", "1a", 0.0064, 0.4077, 0.1982], ["Zn", "1a", 0.497, 0.3434, 0.9973], ["Zn", "1a", 0.5087, 0.9243, 0.8072], ["Zn", "1a", 0.512, 0.5241, 0.6027], ["Zn", "1a", 1.0029, 0.596, 0.8029], ["Ga", "1a", 0.0052, 0.1915, 0.6002], ["Ga", "1a", 0.5057, 0.7268, 0.2027], ["S", "1a", 0.1007, 0.1283, 0.4016], ["S", "1a", 0.1356, 0.5154, 0.6051], ["S", "1a", 0.1349, 0.3567, 1.0011], ["S", "1a", 0.1393, 0.9303, 0.784], ["S", "1a", 0.1457, 0.7206, 0.2161], ["S", "1a", 0.6025, 0.9985, 0.0085], ["S", "1a", 0.6338, 0.6, 0.7976], ["S", "1a", 0.6369, 0.7737, 0.4], ["S", "1a", 0.6377, 0.4181, 0.1877], ["S", "1a", 0.6456, 0.1926, 0.6179]], "relaxed_in": "r²SCAN", "starting_structure": "a calculated one from the Materials Project"}, "ground_state": {"method": "r²SCAN", "program": "our DFT code", "energy_above_hull_meV_per_atom": 13, "magnetic_order": "none"}, "notes_on_the_results": {"notes": ["Charges from +1 to −1 were calculated, in a supercell of 80 atoms whose images lie 12.0 Å apart. There, at one mean-value k-point, away from Γ, VASP relaxed twelve defect structures with PBEsol, and then, with r²SCAN, the best at each charge that the defect held. A relaxation stops, often at its first step in the second functional, once it is predicted to gain under 4 meV more in the first or 8 meV in the second, and that gain is counted. One that runs out of steps may have up to 50 meV left. The size correction (after Kumagai and Oba) uses a static permittivity of 8.5 to 8.9 by axis. Of three sites it is on the one that is lowest at a charge of +1, by 0.10 and 0.20 eV in PBEsol. Its other charges were started only there, and on another site its levels may differ. Of the six sites that Zn has, only three were calculated.", "VASP then ran HSE06 on four of the defect's structures and on the perfect cell, with the atoms held. Those are the states that were stable in r²SCAN or might become so, and the hybrid hasn't tested any other charge. The valence-band top is the perfect cell's highest level, moved by r²SCAN's step from its k-point to the true top, and the gap of 2.9 eV is HSE06's by our DFT code.", "As the Fermi level rises through the gap, the defect's charge goes from +1 to 0. (+1/0) is shallow: no deeper state of its electron was found, and a hydrogen-like model with a calculated band mass of 0.2 free-electron masses binds it by roughly 0.037 eV. No negative state was found to be stable in the gap (but no starting structure put a second electron into the first one's distortion).", "Counting from the valence-band top, the study from r²SCAN's energies, in the same gap, has (+1/0) at 2.63 eV. That study's energy at a charge of 0 isn't plain r²SCAN's, whose self-interaction tends to spread a carrier. The trapped electron's energy is taken from its orbital, as calculated in the same structure without that carrier. Not all of that study's levels are settled.", "At a charge of +1, it has 4 S at 2.26 to 2.31 Å, where Zn had 4 S at 2.30 to 2.36 Å.", "A shallow level's depth isn't the hybrid's own, since the model takes its mass and permittivity from the study in r²SCAN. HSE06 often makes so wide a gap too narrow, by a few tenths of an eV or, in the widest, by over 2 eV, so levels may lie further from one edge or both than is given, and one just inside the true gap may be missed."]}, "run_times": {"this_property": ["Our DFT code, r²SCAN single point (20 atoms, 24 k-points): 15 s on 4 vCPUs (AMD EPYC 9R45).", "Our DFT code, HSE06 single point (20 atoms, 24 k-points): 3.4 min on 16 vCPUs (AMD EPYC).", "Our DFT code, r²SCAN single point with band energies (20 atoms, 75 k-points, bands at 4 k-points): 51 s on 4 vCPUs (AMD EPYC 9R45).", "Our DFT code, r²SCAN DFPT Γ-point phonons, permittivity and Born charges with their ground state (20 atoms, 36 k-points, further k-points of its own for the field's response): 3.8 min on 16 vCPUs (AMD EPYC).", "pydefect, finite-size charge corrections, 18 runs: 2 to 4 s each on 4 vCPUs, summing to 45 s.", "Its runs, timed or not, include those on the perfect crystal, and the semilocal search for the defect's structures."]}}